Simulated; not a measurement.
{"formula": "MgCrN2", "space_group": "Pna2_1", "property": "relaxed structure and formation energy", "method": {"name": "r²SCAN", "program": "dft", "known_error": "On magnetic metals in our tests, it missed measured formation enthalpies by 0.08 eV per atom and volumes by 2% on average. Its competing phases and elements may have used any of our builds. Put on one zero, their energies agreed within 0.13 meV per atom in nine of ten, but about one magnetic run in fifty ended in another state."}, "notes": ["A learned potential took the relaxation's first steps, and DFT finished it. No distortion of lower symmetry was looked for, except any that an order of spins or orbitals brings, so the crystal may be unstable against one.", "The hull is built from a list of measured and predicted phases of these elements, in the same method. Most of those were relaxed by a learned potential and then loosely by DFT, which in a few left the potential's cell as it was.", "In our tests the cohesive energies of 22 transition metals missed by 0.4 eV per atom on average, and a compound carries its elements' errors in proportion.", "A label such as N1 counts that element's sites, in the structure's order.", "The formation energy is relative to hcp Mg, antiferromagnetic bcc Cr and N₂ molecules.", "The relaxed crystal is itself among the listed phases, one from the Materials Project.", "r²SCAN can give a metal moments that are too large, or that the real one lacks, and can choose the wrong order."], "caution": "Some of these results are doubtful; see the notes after them.", "values": {"formation_energy_eV_per_atom": -0.818, "energy_above_hull_meV_per_atom": 55, "cohesive_energy_eV_per_atom": 4.51, "band_gap_eV": 0.0, "states_at_fermi_level_per_eV_per_atom": 0.11, "unenhanced_sommerfeld_coefficient_mJ_per_K2_per_mol_of_atoms": 0.25, "density_g_per_cm3": 3.72, "volume_Å3_per_atom": 11.65, "magnetic_order": "ferromagnetic", "kind_of_order_is_decided_in_this_method": true, "net_moment_μB_per_formula_unit": 2.0, "dimensions_of_bonding": 3, "is_polar": true, "nearest_neighbours_Å": {"Cr–N": 1.84, "Mg–N": 2.07}, "neighbours": {"Mg": "4 N (2 at 2.07, 1 at 2.10 and 1 at 2.12 Å) [MgN₄ tetrahedron, angles 105 to 116°]", "Cr": "4 N at 1.84 to 1.87 Å [CrN₄ tetrahedron, angles 107 to 114°]", "N1": "2 Cr at 1.84 and 1.86 Å (117° apart) and 2 Mg at 2.07 Å", "N2": "2 Cr at 1.85 and 1.87 Å (120° apart) and 2 Mg at 2.10 and 2.12 Å"}, "shortest_distances_of_other_pairs_Å": {"Mg–Cr": 3.12, "Cr–Cr": 3.15, "Mg–Mg": 3.16}, "lowest_mixture_of_other_formulas": [{"formula": "Mg3CrN4", "space_group": "Pmn2_1", "share_of_atoms": 0.667, "formation_energy_eV_per_atom": -0.878, "structure_is_from": "Alexandria"}, {"formula": "CrN", "space_group": "Fm-3m", "share_of_atoms": 0.333, "formation_energy_eV_per_atom": -0.862, "structure_is_from": "the Materials Project"}], "energy_above_that_mixture_meV_per_atom": 55}, "structure": {"cell": {"a": 5.621, "b": 6.552, "c": 5.062}, "sites": [["Mg", "4a", 0.09, 0.1222, 0], ["Cr", "4a", 0.0739, 0.6278, 0.0091], ["N", "4a", 0.0604, 0.6056, 0.3745], ["N", "4a", 0.1039, 0.1443, 0.4183]], "relaxed_in": "r²SCAN", "before_relaxation": {"source": "a calculated one from the Materials Project", "space_group": "Pna2_1", "cell": {"a": 5.63, "b": 6.557, "c": 5.066}, "sites": [["Mg", "4a", 0.09, 0.1223, 0], ["Cr", "4a", 0.0745, 0.6281, 0.009], ["N", "4a", 0.0605, 0.6057, 0.3745], ["N", "4a", 0.1035, 0.144, 0.4179]]}}, "notes_on_the_results": {"notes": ["The states at the Fermi level are averaged over about 0.1 eV. Its bands overlap so little that this average may be what gives it most of them, so they and the Sommerfeld coefficient are only rough.", "Through its 4 N, Mg shares corners with 4 Mg (Mg–N–Mg 97 to 104°) and 8 Cr. Through its 4 N, Cr shares corners with 8 Mg and 4 Cr (Cr–N–Cr 117 to 120°).", "Another structure of this formula, one built by analogy with a form of MgMnN₂, in space group C2/m, lies 21 meV per atom below the crystal. That structure has a formation energy of −0.838 eV per atom and 9.1 Å³ per atom, and is listed with 4 atoms in its primitive cell. On its own mesh of k-points, that structure's gap is zero in r²SCAN (a full calculation may find another magnetic order, and a gap that differs by about 1 eV).", "It has no gap, as the valence and conduction bands overlap, by at least 0.17 eV.", "Its bands, in r²SCAN, touch or overlap only slightly, and that functional can close a real gap."]}, "run_times": {"relaxation_and_ground_state": ["The learned potential PET-OMat, first guess at the structure, which DFT may not use (16 atoms): 8 s on 4 vCPUs (Intel Xeon).", "r²SCAN single point, 2 runs (16 atoms): 14 s (48 k-points, spin-polarised) and 17 s (180 k-points, light settings) on 4 vCPUs.", "r²SCAN single point, 22 runs (spin-polarised): from 7 s (16 atoms, 180 k-points, light settings) to 46 s (64 atoms, 54 k-points, light settings) on 16 vCPUs, summing to 6.7 min.", "r²SCAN relaxation, 2 runs (spin-polarised): 23 s (16 atoms, 200 k-points, 7 steps) and 26 s (32 atoms, 54 k-points, 5 steps) on 16 vCPUs (AMD EPYC).", "r²SCAN single point with band energies, 5 runs (16 atoms, 480 k-points, spin-polarised): from 24 s (bands at 210 k-points) to 83 s (bands at 661 k-points) on 16 vCPUs (AMD EPYC), summing to 3.1 min.", "Together these used 2.9 vCPU-hours."]}}